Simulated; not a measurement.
{"formula": "Ba3Au2", "space_group": "P-3m1", "property": "plasma frequency and Fermi velocity", "method": {"name": "r²SCAN", "program": "The DFT code and BoltzTraP2 26.3.1", "known_error": "In our tests on 28 metals, its plasma frequencies missed the measured ones by 13% in the median and were mostly too high, most of all in the magnets Fe and FeSn, at 1.7 and 2.6 times the measured."}, "notes": ["BoltzTraP2 interpolated the bands from 131 irreducible k-points. The sums over the Fermi surface are at 300 K, without spin–orbit coupling. The plasma frequency is Drude's, unscreened. All electrons are taken to have one mean free path λ, which isn't calculated. Correlations that make electrons heavier are left out."], "caution": "The crystal's structure or ground state is in some doubt; see the notes after the results.", "structure": {"cell": {"a": 5.618, "c": 6.914}, "sites": [["Ba", "1a", 0, 0, 0], ["Ba", "2d", "1/3", "2/3", 0.3244], ["Au", "2d", "1/3", "2/3", 0.8171]], "relaxed_in": "r²SCAN", "starting_structure": "a calculated one from the Alexandria database"}, "values": {"plasma_frequency_eV": 3.22, "rms_fermi_velocity_1e5_m_per_s": 4.89, "resistivity_times_mean_free_path_1e-16_ohm_m2": 24.0, "lowest_plasma_frequency_eV": 3.1, "highest_plasma_frequency_eV": 3.45, "resistivity_times_mean_free_path_along_best_axis_1e-16_ohm_m2": 21.8, "resistivity_times_mean_free_path_along_worst_axis_1e-16_ohm_m2": 25.3}, "ground_state": {"method": "r²SCAN", "program": "dft", "energy_above_hull_meV_per_atom": 13, "magnetic_order": "none"}, "notes_on_the_results": {"notes": ["The plasma frequency is 3.10 eV in the ab plane and 3.45 along c, with a root mean square of 3.22. On their own k-mesh, these sums have 0.63 states per eV and atom at the Fermi level.", "The resistivity times λ is 25.3 × 10⁻¹⁶ Ω m² in the ab plane and 21.8 along c, with a harmonic mean of 24.0.", "The remaining notes are on the crystal's structure and ground state.", "The crystal lies 13 meV per atom above another structure of this formula, one from the Materials Project in space group R-3."]}, "run_times": {"this_property": ["r²SCAN single point with band energies, 2 runs (5 atoms, 288 k-points): 16 s (bands at 131 k-points) and 27 s (bands at 60 k-points) on 4 vCPUs (Intel Xeon).", "r²SCAN single point with band energies (5 atoms, 288 k-points, bands at 320 k-points): 14 s on 16 vCPUs (Intel Xeon).", "BoltzTraP2, band interpolation and Boltzmann transport, 2 runs (5 atoms, 4 bands): 3 s (60 irreducible k-points) and 4 s (131 irreducible k-points) on 4 vCPUs (AMD EPYC).", "Together these used 7.1 vCPU-minutes."]}}